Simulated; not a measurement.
{"formula": "Sc5TiN6", "space_group": "C2/m", "property": "plasma frequency and Fermi velocity", "method": {"name": "r²SCAN", "program": "The DFT code and BoltzTraP2 26.3.1", "known_error": "In our tests on 28 metals, its plasma frequencies missed the measured ones by 13% in the median and were mostly too high, most of all in the magnets Fe and FeSn, at 1.7 and 2.6 times the measured."}, "notes": ["BoltzTraP2 interpolated the bands from 476 irreducible k-points. The sums over the Fermi surface are at 300 K, without spin–orbit coupling. The plasma frequency is Drude's, unscreened. All electrons are taken to have one mean free path λ, which isn't calculated. Correlations that make electrons heavier are left out."], "structure": {"cell": {"a": 5.443, "b": 9.426, "c": 5.442, "beta": 109.5}, "sites": [["Sc", "2a", 0, 0, 0], ["Sc", "4g", 0, 0.3338, 0], ["Sc", "4h", 0, 0.1666, 0.5], ["Ti", "2d", 0, 0.5, 0.5], ["N", "4i", 0.2579, 0, 0.7439], ["N", "8j", 0.2431, 0.3382, 0.7441]], "relaxed_in": "r²SCAN", "starting_structure": "a calculated one from the Alexandria database"}, "values": {"plasma_frequency_eV": 3.95, "rms_fermi_velocity_1e5_m_per_s": 6.79, "resistivity_times_mean_free_path_1e-16_ohm_m2": 21.7, "lowest_plasma_frequency_eV": 3.78, "highest_plasma_frequency_eV": 4.2, "resistivity_times_mean_free_path_along_best_axis_1e-16_ohm_m2": 19.4, "resistivity_times_mean_free_path_along_worst_axis_1e-16_ohm_m2": 23.3}, "ground_state": {"method": "r²SCAN", "program": "dft", "energy_above_hull_meV_per_atom": 0, "magnetic_order": "none"}, "notes_on_the_results": {"notes": ["The plasma frequency is 4.20 eV at 19° from the normal to the bc plane, 3.85 at 19° from c and 3.78 along b, with a root mean square of 3.95.", "The resistivity times λ is 19.4 × 10⁻¹⁶ Ω m² at 13° from the normal to the bc plane, 22.7 at 13° from c and 23.3 along b, with a harmonic mean of 21.7."]}, "run_times": {"this_property": ["r²SCAN single point with band energies, 3 runs (12 atoms, 7×7×7 k-mesh): from 10 s (bands at 165 k-points) to 13 s (bands at 476 k-points) on 16 vCPUs (AMD EPYC), summing to 33 s.", "BoltzTraP2, band interpolation and Boltzmann transport, 2 runs (12 atoms, 3 bands): 4 s (165 irreducible k-points) and 5 s (476 irreducible k-points) on 4 vCPUs (Intel Xeon).", "Together these used 9.4 vCPU-minutes."]}}